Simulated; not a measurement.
{"formula": "C16H28N2O10PtS4", "space_group": "P-1", "property": "Bader charges", "method": {"name": "r²SCAN+rVV10, with Bader's analysis of the density", "program": "our DFT code", "known_error": "In our tests on over 100 crystals, our DFT code's and VASP's mean charges of an element differed by 0.01 e in the median, and by about 0.3 e at most, in perchlorates, where our DFT code's match a calculation with all the electrons."}, "notes": ["Sites are numbered by element in the order of the structure's list, and are given only where an element's atoms differ by 0.05 e or more.", "A Bader charge is not an oxidation state: in a salt it's usually smaller, and in an alloy it also counts how the atoms share the space.", "Our own script averages the atoms' charges, and gives any maximum of the density on a bond between two like atoms of a non-metal or metalloid to those atoms.", "The values leave out spin–orbit coupling.", "The remaining notes are on the crystal's structure and ground state.", "With spin–orbit coupling a gap in r²SCAN+rVV10 is usually too narrow, so it needn't be nearer the real one than the gap without."], "caution": "The crystal's structure or ground state is in some doubt; see the notes after the results.", "values": {"mean_charges_e": {"N": -1.12, "H": 0.24, "Pt": 0.28, "C": 0.48, "O": -1.23, "S": -0.04}, "charges_of_unlike_sites_e": {"H1": 0.64, "H2": 0.02, "H3": 0.07, "H4": 0.04, "H5": 0.03, "H6": 0.04, "H7": 0.04, "H8": 0.63, "H9": 0.5, "H10": 0.52, "H11": 0.66, "H12": 0.07, "H13": 0.05, "H14": 0.1, "C1": 0.02, "C2": 0.28, "C3": 0.02, "C4": 0.78, "C5": 0.02, "C6": 0.74, "C7": 1.68, "C8": 0.28, "O1": -1.25, "O2": -1.27, "O3": -1.2, "O4": -1.21, "O5": -1.24}, "mean_basin_volumes_Å3": {"N": 10.3, "H": 4.7, "Pt": 22.9, "C": 7.3, "O": 17.5, "S": 26.6}}, "structure": {"cell": {"a": 6.114, "b": 8.314, "c": 12.527, "alpha": 103.74, "beta": 95.8, "gamma": 108.72}, "sites": [["N", "2i", 0.2689, 0.367, 0.817], ["H", "2i", -0.0125, 0.3425, 0.3591], ["H", "2i", -0.018, 0.0557, 0.6707], ["H", "2i", 0.0051, 0.44, 0.7461], ["H", "2i", 0.0894, 0.7202, 0.1804], ["H", "2i", 0.0951, 0.1354, 0.4961], ["H", "2i", 0.11, 0.3534, 0.5566], ["H", "2i", 0.218, 0.8638, 0.388], ["H", "2i", 0.2178, 0.8278, 0.7215], ["H", "2i", 0.2934, 0.2597, 0.8377], ["H", "2i", 0.309, 0.4664, 0.8924], ["H", "2i", 0.3491, 0.7411, 0.5783], ["H", "2i", 0.3837, 0.5416, 0.2064], ["H", "2i", 0.4049, 0.1657, 0.6496], ["H", "2i", 0.428, 0.5497, 0.7328], ["Pt", "1a", 0, 0, 0], ["C", "2i", 0.0348, 0.8259, 0.3478], ["C", "2i", 0.021, 0.3196, 0.7607], ["C", "2i", 0.1316, 0.2368, 0.5755], ["C", "2i", 0.3127, 0.7604, 0.0262], ["C", "2i", 0.3865, 0.2861, 0.6347], ["C", "2i", 0.4339, 0.9304, 0.1234], ["C", "2i", 0.4394, 0.6551, 0.4382], ["C", "2i", 0.4416, 0.428, 0.7458], ["O", "2i", 0.1821, 0.7155, 0.6643], ["O", "2i", 0.2832, 0.5091, 0.4116], ["O", "2i", 0.4023, 0.6456, 0.0149], ["O", "2i", 0.3851, 0.0578, 0.8159], ["O", "2i", 0.4724, 0.7795, 0.5317], ["S", "2i", 0.0548, 0.7345, 0.9436], ["S", "2i", 0.3103, 0.0901, 0.1463]], "relaxed_in": "r²SCAN+rVV10", "starting_structure": "a measured one from the Crystallography Open Database"}, "ground_state": {"method": "r²SCAN+rVV10", "program": "our DFT code", "energy_above_hull_meV_per_atom": 131, "magnetic_order": "none"}, "notes_on_the_results": {"notes": ["The remaining notes are on the crystal's structure and ground state.", "Its volume ends 5% smaller than in the measured structure from which it began. The calculation leaves out thermal and zero-point expansion.", "In our tests on crystals of molecules, so narrow a gap in r²SCAN+rVV10 was typically 25 to 40% narrower than HSE06's."]}, "run_times": {"this_property": ["Our DFT code, r²SCAN+rVV10 single point with Bader charges (61 atoms, 80 k-points): 35 s on 16 vCPUs (AMD EPYC)."]}}